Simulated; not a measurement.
{"formula": "V5Ru6Ge", "space_group": "P2/m", "property": "electric field gradients and quadrupole couplings", "method": {"name": "r²SCAN", "program": "dft", "known_error": "In our tests on 74 crystals, none a known magnet or with a U, 83 quadrupole couplings lay typically 10% from the measured ones, but small ones can be far off, and in four salts with nearly degenerate d orbitals Fe's Mössbauer splittings were mostly 1.6 to 3 times too large."}, "notes": ["The gradients are for atoms at rest. Vzz is the tensor's principal value of largest size. A coupling is the size of eQVzz/h, for the isotope's tabulated quadrupole moment Q (Stone, IAEA, INDC(NDS)-0833, 2021). A site's number counts its element's sites in the structure's order.", "The gradients are those of the magnetic state, whose order, uneven filling of the orbitals or slight distortion can give a site a gradient or an asymmetry that the structure's symmetry forbids. Where it makes a site's atoms differ, the largest is given. An NQR line leaves out the hyperfine field of that order, which would split it.", "The remaining notes are on the crystal's structure and ground state.", "r²SCAN can give a metal moments that are too large, or that the real one lacks, and can choose the wrong order."], "caution": "Some of these results are doubtful; see the notes after them.", "values": {"sites": {"V1": {"Vzz_1e21_V_per_m2": 3.59, "asymmetry": 0.39, "Vzz_axis": "along b", "isotope": "51V", "quadrupole_coupling_size_MHz": 4.51, "highest_NQR_line_MHz": 0.951}, "V2": {"Vzz_1e21_V_per_m2": -1.12, "asymmetry": 0.29, "Vzz_axis": "towards a neighbouring V", "isotope": "51V", "quadrupole_coupling_size_MHz": 1.41, "highest_NQR_line_MHz": 0.299}, "V3": {"Vzz_1e21_V_per_m2": 1.85, "asymmetry": 0.05, "Vzz_axis": "at 64° to its shortest bond (to Ru)", "isotope": "51V", "quadrupole_coupling_size_MHz": 2.32, "highest_NQR_line_MHz": 0.498}, "Ru1": {"Vzz_1e21_V_per_m2": 2.49, "asymmetry": 0.65, "isotope": "101Ru", "quadrupole_coupling_size_MHz": 27.7, "highest_NQR_line_MHz": 7.77}, "Ru2": {"Vzz_1e21_V_per_m2": 1.78, "asymmetry": 0.31, "isotope": "101Ru", "quadrupole_coupling_size_MHz": 19.8, "highest_NQR_line_MHz": 5.82}, "Ge": {"Vzz_1e21_V_per_m2": -1.76, "asymmetry": 0.47, "isotope": "73Ge", "quadrupole_coupling_size_MHz": 8.34, "highest_NQR_line_MHz": 1.36}}}, "structure": {"cell": {"a": 4.261, "b": 5.876, "c": 6.68, "beta": 105.69}, "sites": [["V", "1a", 0, 0, 0], ["V", "2m", 0.3554, 0, 0.6525], ["V", "2n", 0.357, 0.5, 0.6537], ["Ru", "2j", 0.5, 0.2474, 0], ["Ru", "4o", 0.1339, 0.2489, 0.3214], ["Ge", "1b", 0, 0.5, 0]], "relaxed_in": "r²SCAN", "starting_structure": "a calculated one from the Alexandria database"}, "ground_state": {"method": "r²SCAN", "program": "dft", "energy_above_hull_meV_per_atom": 2, "magnetic_order": "antiferromagnetic"}, "notes_on_the_results": {"notes": ["By Löwdin's projections, V1's d orbitals hold 3.78 electrons, and dxy + dx²−y² − (dxz + dyz)/2 − dz² is +0.15, with z along the axis of Vzz; V2's d orbitals hold 3.79 electrons, and dxy + dx²−y² − (dxz + dyz)/2 − dz² is −0.07, with z along the axis of Vzz; V3's d orbitals hold 3.80 electrons, and dxy + dx²−y² − (dxz + dyz)/2 − dz² is +0.07, with z along the axis of Vzz. These counts move charge from anions to cations, so they compare only between sites with like neighbours, and to about 0.03 electron. A positive imbalance makes Vzz more positive, but uneven p orbitals, which aren't counted, often outweigh it.", "At Ru1, Ru2 and Ge, a coarser mesh of k-points may change the gradient by up to a quarter, or by 0.04 × 10²¹ V/m² where it is small."]}, "run_times": {"this_property": ["r²SCAN single point with electric field gradients, 2 runs (24 atoms, spin-polarised): 89 s (280 k-points) and 3.5 min (560 k-points) on 16 vCPUs (AMD EPYC).", "r²SCAN single point (24 atoms, 280 k-points, spin-polarised): 1.9 min on 16 vCPUs (AMD EPYC).", "Together these used 1.8 vCPU-hours."]}}